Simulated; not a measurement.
{"fragment": "Zr(C2H5)Cl3", "formula": "ZrC2H5Cl3", "face": "D0₂₃-ZrAl₃(110)", "about": "Part of a network of reactions for the thermal atomic layer deposition of ZrAl3 on itself. The slab was cut from the crystal at rev-vdW-DF2's lattice (a = 4.007, c = 17.296 Å), and is 8.6 Å thick, with its lowest 57% of atoms held and Al outermost. In rev-vdW-DF2 it had the lowest surface energy of 26 endings of 5 low-index faces that aren't polar, each in its smallest cell, at chemical potentials midway between those of the film's equilibria with its two neighbouring solids. In rev-vdW-DF2's tests of this slab with Cl, CO and an adatom, a finer k-mesh than the energies' moved an energy of adsorption by up to 0.03 eV (1.9%), a wider cell (where the site was the same) by 0.01 eV (0.7%), and more held layers by 0.05 eV (3.6%), where the percentages are of those energies' mean size. The film is taken to be this form of the crystal, though it may grow in another, or be amorphous.", "method": "Plane-wave PAW DFT. rev-vdW-DF2 made the structures and vibrations, from starts that learned potentials proposed, and r²SCAN+rVV10, optB88-vdW and RPBE are single points on those structures. optB88-vdW is close kin to rev-vdW-DF2, so their agreement shows little, and RPBE has no dispersion, so it binds large fragments too weakly. A star marks what is adsorbed. Each fragment is alone in its cell on a clean face, where a film that grows is crowded and rough. Energies are electronic, with no zero-point energy unless they say so. The slab is Al66Zr18, with its lowest 48 atoms held, in a cell of 1.47 nm² by 25 Å, with a dipole correction. Its k-mesh is 2×2 shifted for structures and 3×3 shifted for energies, which are extrapolated from a Gaussian smearing of 0.2 eV. Each energy had a search for lower electronic states. rev-vdW-DF2's also tested for a magnet, and the other methods have spin only where it found one. Free molecules and solids were relaxed in rev-vdW-DF2 too, in cells and meshes of their own, and each method has one cutoff for them and the slab. Atoms count as bonded within 1.22 times the sum of their covalent radii plus 0.1 Å, and hollows of different stacking aren't told apart. Wavenumbers are with the slab held still, so by the reduced mass the stretch of a bond to one of its atoms is too low, by up to about half where that atom is much the lighter.", "search": "The learned potential PET-MAD relaxed 112 starts, which were made by docking it at random sites. It then tried 96 changes to the lowest. Another learned potential relaxed 144 more starts. DFT relaxed 5 of the proposed structures.", "known_errors": ["Against 9 binding energies of H, O and small molecules on Ru, Rh and Ir, derived from measurements, the mean absolute error was 0.33 eV (29% of the mean size) in rev-vdW-DF2, 0.49 (43%) in r²SCAN+rVV10, 0.33 (29%) in optB88-vdW and 0.29 (25%) in RPBE. In rev-vdW-DF2, all of them were too strong. RPBE's error is mostly that of NH₃ and two alkanes, which it binds too weakly or not at all. In rev-vdW-DF2, 7 differences between them of over 0.2 eV (0.61 on average) were 25% off, and 100% had the right sign. So rev-vdW-DF2 missed our pass mark (0.2 eV and 25%, with differences under 50% off and 85% right in sign). Trends between faces are barely tested. No measured case had a halogen, a precursor or a large ligand, or was on Mo or a compound.", "In all 26 whole reactions that were checked against tabulated enthalpies (of metal halides, carbonyls and RuO₄), all four methods put the way from the gaseous precursor to the film too far uphill, by a mean 1.6 to 1.9 eV a molecule (47% to 57% of the mean size). Their spread doesn't show this error, and how it's shared among the steps is unknown.", "A random 75 early fragments were searched again, about three times as hard and from another seed. In rev-vdW-DF2 that found a state over 0.1 eV lower (3% of a mean formation energy) in 6 of them, by at most 0.8 eV. The larger ones among them had had about 50 to 65 starts on PET-MAD, where later ones have 112."], "first_starts_that_became_something_else_on_PET-MAD": {"Zr(C2H5)Cl2* + Cl*": 2}, "formation_energy_eV": {"reaction": "Zr(solid) + 2 CH4(g) + 3 HCl(g) → Zr(C2H5)Cl3* + 3 H2(g)", "rev-vdW-DF2": -5.13, "r²SCAN+rVV10": -5.43, "optB88-vdW": -5.37, "RPBE": -3.44, "range": "1.99 eV, 41% of their mean size (0.30 eV without RPBE)", "signs": "agree"}, "in_rev-vdW-DF2": {"bonded": "Zr to 4 Al and 1 Zr; C to 1 Al; Cl to 1 Al (×3)", "bonds_to_the_slab_Å": {"Zr1–Al(s)": [2.92, 3.08, 3.13, 3.14], "Zr1–Zr(s)": [2.98], "C2–Al(s)": [2.21], "Cl9–Al(s)": [2.45], "Cl10–Al(s)": [2.39], "Cl11–Al(s)": [2.43]}, "own_bonds_Å": {"Zr1–C2": 2.48, "Zr1–H4": 2.17, "C2–C5": 1.54, "Zr1–Cl9": 2.5, "Zr1–Cl10": 2.56, "Zr1–Cl11": 2.53}, "bader_charge_e": -1.52, "bader_charges_e": {"Zr1": 1.45, "C2": -0.65, "C5": 0.02, "Cl9": -0.75, "Cl10": -0.77, "Cl11": -0.76}, "work_function_eV": {"clean": 4.21, "with_it": 4.17}, "d_band_centre_of_the_bonded_atoms_when_clean_eV": 1.24, "largest_move_of_a_slab_atom_Å": 0.24, "poses_and_their_eV_above_it_on_the_structures_mesh": [["Zr to 4 Al and 1 Zr; C to 1 Al; Cl to 1 Al (×3)", 0.0], ["Zr to 4 Al and 1 Zr; C to 1 Al; Cl to 1 Al (×3)", 0.02], ["Zr to 5 Al; C to 1 Al; Cl to 1 Al (×3)", 0.27], ["Zr to 5 Al; C to 1 Al; Cl to 1 Al (×3)", 0.31]], "structure_Å": "Zr1 0.00 0.00 1.53; C2 2.41 -0.07 2.12; H3 2.88 0.92 2.15; H4 1.64 0.01 2.94; C5 3.39 -1.15 2.62; H6 2.96 -2.16 2.54; H7 4.31 -1.14 2.02; H8 3.67 -0.97 3.67; Cl9 0.11 -2.41 2.21; Cl10 -2.43 0.04 2.35; Cl11 0.04 2.41 2.30; Zr(s) -0.22 0.15 -1.45; Al(s) -0.73 2.64 0.01; Al(s) -2.70 0.63 0.05; Al(s) 2.41 -0.34 -0.08; Al(s) 0.34 -2.51 -0.23"}, "run_times": ["a search for a fragment's poses with the learned potential PET-MAD (95 atoms): 894 s on 16 vCPUs (AMD EPYC).", "relaxations with a learned potential, and not DFT (95 atoms): 23 s on one shared H100.", "rev-vdW-DF2 relaxation of a slab, 6 runs (84 to 95 atoms): 34 to 446 s each on 16 vCPUs (AMD EPYC, Intel Xeon).", "rev-vdW-DF2 single point on a slab, with a search for lower electronic states, 3 runs (84 to 95 atoms): 63 to 321 s each on 16 vCPUs (AMD EPYC, Intel Xeon).", "r²SCAN+rVV10 single point on a slab, with a search for lower electronic states, 2 runs (84 to 95 atoms): 99 to 391 s each on 16 vCPUs (AMD EPYC, Intel Xeon).", "optB88-vdW single point on a slab, with a search for lower electronic states, 2 runs (84 to 95 atoms): 31 to 56 s each on 16 vCPUs (AMD EPYC).", "RPBE single point on a slab, with a search for lower electronic states, 2 runs (84 to 95 atoms): 31 s each on 16 vCPUs (AMD EPYC).", "rev-vdW-DF2 force constants of an adsorbate by finite differences in the DFT code, 2 runs (95 atoms): 400 to 1,037 s each on 16 vCPUs (AMD EPYC, Intel Xeon)."]}